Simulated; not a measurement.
{"formula": "La2Pt6P", "space_group": "C2/m", "property": "relaxed structure and formation energy", "method": {"name": "r²SCAN", "program": "our DFT code", "known_error": "On alloys and other crystals with few anions or none in our tests, it missed measured formation enthalpies by 0.05 eV per atom and volumes by 1.5% on average. Its competing phases and elements may have used any of our builds. Put on one zero, their energies agreed within 0.13 meV per atom in nine of ten, but about one magnetic run in fifty ended in another state."}, "notes": ["A learned potential took the relaxation's first steps, and DFT finished it. No distortion of lower symmetry was looked for, except any that an order of spins or orbitals brings, so the crystal may be unstable against one.", "The values with spin–orbit coupling rest on a further run, with no atom moved. All the others leave it out. In our tests on six compounds, our DFT code and VASP differed by 0.01 eV per atom on average in the coupling's effect on the formation energy.", "The hull is built from a list of measured and predicted phases of these elements, in the same method. Most of those were relaxed by a learned potential and then loosely by DFT, which in a few left the potential's cell as it was.", "In our tests the cohesive energies of 22 transition metals missed by 0.4 eV per atom on average, and a compound carries its elements' errors in proportion.", "The states at the Fermi level are averaged over about 0.1 eV.", "A label such as Pt1 counts that element's sites, in the structure's order.", "The formation energy is relative to double hcp La, fcc Pt and black P (measured enthalpies usually start from red P or else from white P, which lies higher).", "Our list of phases has no other structure of this formula, so none was compared."], "values": {"formation_energy_eV_per_atom": -1.006, "energy_above_hull_meV_per_atom": 113, "cohesive_energy_eV_per_atom": 6.04, "band_gap_eV": 0.0, "states_at_fermi_level_per_eV_per_atom": 0.32, "unenhanced_sommerfeld_coefficient_mJ_per_K2_per_mol_of_atoms": 0.75, "density_g_per_cm3": 14.62, "volume_Å3_per_atom": 18.67, "magnetic_order": "none", "formation_energy_with_spin_orbit_eV_per_atom": -0.964, "band_gap_with_spin_orbit_eV": 0.0, "states_at_fermi_level_with_spin_orbit_per_eV_per_atom": 0.35, "dimensions_of_bonding": 3, "is_polar": false, "nearest_neighbours_Å": {"Pt–P": 2.41, "La–Pt": 2.97}, "neighbours": {"La": "11 Pt at 2.97 to 3.59 Å, 3 P (2 at 3.39 and 1 at 3.48 Å) and 3 La (1 at 3.69 and 2 at 3.84 Å)", "Pt1": "1 P at 2.41 Å, 7 Pt at 2.80 to 2.99 Å and 3 La (2 at 2.97 and 1 at 3.22 Å)", "Pt2": "1 P at 2.49 Å, 6 Pt at 2.80 to 2.90 Å and 4 La (3 at 2.97 to 3.20 and 1 at 3.59 Å)", "P": "6 Pt (2 at 2.41 and 4 at 2.49 Å) and 6 La (4 at 3.39 and 2 at 3.48 Å) [PPt₆La₆ icosahedron]"}, "lowest_mixture_of_other_formulas": [{"formula": "La2Pt8P", "space_group": "Amm2", "share_of_atoms": 0.704, "formation_energy_eV_per_atom": -1.026, "structure_is_by_analogy": true}, {"formula": "La7Pt16", "space_group": "I-42m", "share_of_atoms": 0.155, "formation_energy_eV_per_atom": -1.148, "structure_is_by_analogy": true}, {"formula": "LaPtP", "space_group": "P6_3/mmc", "share_of_atoms": 0.141, "formation_energy_eV_per_atom": -1.553, "structure_is_from": "the Materials Project"}], "energy_above_that_mixture_meV_per_atom": 113}, "structure": {"cell": {"a": 9.88, "b": 5.698, "c": 6.156, "beta": 104.18}, "sites": [["La", "4i", 0.3633, 0, 0.1577], ["Pt", "4i", 0.1193, 0, 0.703], ["Pt", "8j", 0.1384, 0.2495, 0.3078], ["P", "2a", 0, 0, 0]], "relaxed_in": "r²SCAN", "before_relaxation": {"source": "a calculated one from the Alexandria database", "space_group": "C2/m", "cell": {"a": 9.933, "b": 5.741, "c": 6.157, "beta": 103.8}, "sites": [["La", "4i", 0.3626, 0, 0.1581], ["Pt", "4i", 0.1205, 0, 0.7035], ["Pt", "8j", 0.1371, 0.2511, 0.3072], ["P", "2a", 0, 0, 0]]}}, "notes_on_the_results": {"notes": ["Through its 3 P, La shares edges with 3 La, and corners with 9 La (La–P–La 112 to 180°). That count leaves out Pt.", "No lower state came from starting with parallel spins."]}, "run_times": {"relaxation_and_ground_state": ["The learned potential PET-MAD, first guess at the structure, which DFT may not use (9 atoms): 14 s on 4 vCPUs (AMD EPYC).", "Our DFT code, r²SCAN single point, 4 runs (9 atoms): from 6 s (180 k-points, light settings) to 12 s (180 k-points, spin-polarised, light settings) on 4 vCPUs (AMD EPYC), summing to 36 s.", "Our DFT code, r²SCAN single point (9 atoms, 560 k-points): 8 s on 16 vCPUs (AMD EPYC).", "Our DFT code, r²SCAN relaxation (9 atoms, 245 k-points, 6 steps): 10 s on 16 vCPUs (AMD EPYC).", "Our DFT code, r²SCAN single point with band energies (9 atoms, 288 k-points, bands at 375 k-points): 26 s on 16 vCPUs (Intel Xeon).", "Our DFT code, r²SCAN single point with density of states (9 atoms, 100 k-points, 800-point k-mesh for the density of states): 13 s on 16 vCPUs (Intel Xeon).", "Our DFT code, r²SCAN+SOC single point with density of states (9 atoms, 100 k-points, 800-point k-mesh for the density of states): 42 s on 16 vCPUs (Intel Xeon).", "Together these used 30 vCPU-minutes."]}}